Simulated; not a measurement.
{"formula": "La2Ni4SnSb3", "space_group": "P-4m2", "property": "surface energy and work function", "of": {"face": "(1 1 2)", "termination": "NiSb, with La2Ni2SnSb at 0.67 Å beneath it as cut"}, "method": {"name": "r²SCAN on a slab", "program": "dft", "known_error": "In our r²SCAN tests, work functions were 0.2 eV too low on average and up to 0.7 (37 faces of 16 crystals), and five elements' mean surface energies within 21% of measurement; compounds' are untested."}, "notes": ["The slab has no spin, so any moment that Ni would take up at the face is left out.", "The surface stress is rough: in our test on one face of a metal, it went from 0.8 to 1.9 N/m with the mesh and the thickness.", "The cut breaks 10.6 La–Ni (3.29 to 3.44 Å), 8.0 La–Sb (3.35 to 3.46 Å), 8.0 Ni–Sb (2.56 to 2.57 Å), 2.7 La–Sn (3.46 Å), 2.7 Ni–Sn (2.56 Å) and 2.7 Sn–Sb (3.15 Å) bonds per nm², besides 2.7 Ni–Ni (3.15 Å) contacts, for the two new faces together.", "The slab is bare and stoichiometric. A learned potential (PET-OMat) chose its cut and starting positions, from which r²SCAN relaxed it. A reconstruction may have been missed, and no other thickness was tried.", "The values leave out spin–orbit coupling."], "structure": {"cell": {"a": 4.451, "c": 10.166}, "sites": [["La", "2g", 0, 0.5, 0.2388], ["Ni", "1a", 0, 0, 0], ["Ni", "1b", 0.5, 0.5, 0], ["Ni", "2g", 0, 0.5, 0.6252], ["Sn", "1c", 0.5, 0.5, 0.5], ["Sb", "1d", 0, 0, 0.5], ["Sb", "2g", 0, 0.5, 0.8742]], "relaxed_in": "r²SCAN", "starting_structure": "a calculated one from the Alexandria database", "slab": {"atoms": 40, "thickness_A": 10.7, "surface_cell": {"a": 6.29, "b": 11.96, "gamma": 90.0}}}, "values": {"surface_energy_J_per_m2": 0.95, "work_function_eV": 3.97, "tensile_surface_stress_averaged_over_directions_N_per_m": 0.1, "outer_atoms_move_out_from_slab_middle_A": {"Ni": -0.47, "Sb": 0.05}}, "ground_state": {"method": "r²SCAN", "program": "dft", "energy_above_hull_meV_per_atom": 6, "magnetic_order": "none"}, "run_times": {"this_property": ["The learned potential PET-OMat, first guess at the structure, which DFT may not use (10 atoms): 11 s on 4 vCPUs (AMD EPYC).", "The learned potential PET-OMat, screening and relaxations of candidate slabs, 3 runs (at most 112 atoms): from 31 s (1 face) to 4.7 min (13 faces) on 16 vCPUs (AMD EPYC), summing to 6.1 min.", "r²SCAN relaxation in a fixed cell, 3 runs (cell with vacuum): from 55 s (20 atoms, 81 k-points, 4 steps) to 2.2 min (40 atoms, 24 k-points, 8 steps) on 16 vCPUs, summing to 4.2 min.", "r²SCAN single point, 6 runs: from 13 s (10 atoms, 1,183 k-points) to 4.2 min (10 atoms, 1,125 k-points) on 16 vCPUs, summing to 11 min.", "Together these used 5.6 vCPU-hours.", "These runs were for 3 cuts of its faces together."]}}